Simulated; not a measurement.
{"material": "amorphous SiO₂/largely crystalline HfO₂ with an oxide layer of 50% Gd and 50% Ho", "family": "dipole layers between amorphous silica and largely crystalline hafnia", "design": {"dopant": "Ho", "codopant": "Gd", "share": 50}, "added_cations_1e14_per_cm2": {"Gd": 3.63, "Ho": 3.63}, "method": "Learned potentials made this structure. NEP89 quenched the two films, and PET-MAD relaxed them, and then, with every mass set to 25 u, melted the middle of the stack at 5000 K, held it at 3200 K for 4.5 ps, cooled it to 1400 K in 9 ps and then to 100 K, and relaxed it. r²SCAN in VASP at 420 eV (PAW, Γ point, dipole correction) then relaxed it for up to 12 steps, towards 0.12 eV/Å. Atoms tagged 0 stayed where the potentials put them, and those tagged 2 moved as one body. A threshold shift is the vacuum step of a blank, which is the same stack with a layer of HfO₂, less this stack's. The learned potential is poor for open 4f shells, so it melted Y in place of Gd, and only the DFT relaxation tells the two apart. There Gd is trivalent, with its 4f electrons held in the core, so their levels are left out of the gap. The learned potential is poor for open 4f shells, so it melted Y in place of Ho, and only the DFT relaxation tells the two apart. There Ho is trivalent, with its 4f electrons held in the core, so their levels are left out of the gap. Our DFT code has no PAW file of Eu, Gd or Yb with 4f in the core, so VASP calculated these cells. The undoped ones are our DFT code's.", "check_against_measurements": "This method missed its check: for six elements, differences between mean shifts were 0.32 V off, where 0.25 was allowed and predicting no change gives 0.44. That supports a large change's direction, and not its size. The other quantities are unchecked. Measured with Gd alone, in other stacks: about −0.35 V from a cap of unknown dose, though +0.11 V without the gate's silicon overlayer (Caraveo-Frescas et al., Applied Physics Letters, 2012). No measured shift was compared for Ho.", "limits": "There is no silicon channel, gate metal or fixed charge, and the layer was put at the interface by hand. The potentials have no explicit long-range electrostatics. PET-MAD's energies favour large dipoles more than r²SCAN's do, so it probably exaggerates differences between layers. The slab's free faces can set its gap. The melt's height is fixed by an assumed volume for each oxide, which the added thickness mostly repeats.", "note": "This is one small glass. Its step scatters from glass to glass by 0.6 to 1.2 V, depending on the layer, so only the mean of many is a prediction. A state's shares are of its weight inside VASP's PAW spheres, and another division would give other shares.", "caution": "Some of these results are doubtful; see the notes after them.", "zero_of_the_shifts": "The blank only adds HfO₂ to HfO₂, which should shift nothing, yet its vacuum step lies 0.26 ± 0.05 V from that of the stack with no layer, for an unknown cause. So the zero of these shifts is unsure by about that much, and those from the blank were mostly more negative than the measured ones.", "threshold_shift_of_all_cells_V": {"mean": -0.358, "standard_error": 0.07, "cells": 127, "mean_from_the_stack_with_no_layer": -0.099}, "r2SCAN": {"vacuum_step_hafnia_less_silica_eV": -2.022, "slab_gap_eV": 3.647, "highest_filled_state_shares": {"Si": 0.0, "O": 0.93, "Hf": 0.01, "Gd": 0.02, "Ho": 0.05}, "lowest_empty_state_shares": {"Si": 0.0, "O": 0.15, "Hf": 0.85, "Gd": 0.0, "Ho": 0.0}, "threshold_shift_V": -0.12, "largest_force_left_eV_per_angstrom": 0.177, "dopants": {"Gd": {"effective_coordination_number": 5.2, "oxygen_bond_angstrom": 2.291, "share_of_its_oxygens_on_Si": 0.55, "share_of_its_oxygens_on_Hf": 0.6}, "Ho": {"effective_coordination_number": 5.12, "oxygen_bond_angstrom": 2.243, "share_of_its_oxygens_on_Si": 0.37, "share_of_its_oxygens_on_Hf": 0.63}}, "Si_O_Si_bridges": 42, "oxygens_on_one_Si": 12, "O_O_bonds": 0}, "structure_from_the_learned_potentials": {"cell_angstrom": [10.5, 10.5, 29.0], "elements": "Si Si O O O Si O Si Si O O Si O O Si O O O O O O Si O O Si Si Si Si O O O Si O O O O Si O Si O O O O O Si O O O Si O O Si O Si O O Si O O O Si O Si O O O O O Si O Si O Hf O Hf O O O O O O O O O Hf Hf Hf Hf O O O O O O O Hf Hf Hf O O O O O Hf Hf O O O O Hf O Hf O O O Hf O Hf Hf O Hf O O Hf O O O O Hf Hf Hf O Hf O O O O O Hf O Hf O O O O O Gd O Gd Ho O Ho O O Ho Gd O O Ho O O Gd O O", "tags": "11010011101110000100101101000010011000100000001101111100010111110011101111111111112121212122211211222122222122221212212212121221212111212111122211111111111111111111", "positions_angstrom": [[1.68, 5.823, 13.803], [5.659, 7.46, 9.387], [6.332, 1.3, 5.12], [5.575, 5.368, 13.303], [5.314, 8.679, 8.328], [4.929, 1.329, 5.974], [5.811, 2.651, 9.858], [7.27, 3.339, 10.18], [1.03, 10.023, 11.263], [9.841, 3.925, 6.847], [7.048, 4.544, 11.245], [9.518, 1.617, 11.697], [0.399, 2.471, 11.419], [1.359, 10.039, 5.367], [8.41, 9.022, 7.314], [3.289, 8.158, 5.547], [5.456, 6.79, 6.343], [9.437, 8.282, 13.876], [3.045, 9.826, 7.56], [9.927, 9.384, 6.885], [4.59, 6.376, 9.872], [8.284, 3.799, 7.309], [3.013, 2.6, 10.199], [1.495, 0.559, 10.086], [10.483, 0.13, 6.012], [8.272, 7.791, 12.858], [7.74, 1.018, 5.894], [6.879, 6.454, 7.038], [4.402, 2.863, 6.054], [0.426, 1.409, 6.882], [9.974, 0.052, 11.536], [3.821, 6.833, 6.326], [3.861, 0.31, 5.284], [7.546, 3.685, 13.695], [2.012, 4.214, 13.64], [8.003, 7.577, 6.709], [0.567, 2.962, 7.273], [3.082, 6.84, 7.804], [1.41, 2.199, 10.122], [7.867, 2.301, 6.881], [8.279, 9.181, 8.906], [9.19, 0.723, 5.141], [6.716, 6.516, 8.657], [3.444, 5.372, 5.7], [4.472, 10.071, 8.333], [1.948, 3.514, 6.699], [8.986, 1.512, 13.29], [4.361, 0.297, 9.789], [2.856, 9.693, 5.929], [6.869, 8.503, 13.27], [8.333, 2.315, 10.876], [3.365, 5.804, 9.005], [6.314, 8.188, 10.634], [8.123, 2.384, 14.453], [8.104, 3.951, 8.901], [0.556, 2.949, 8.892], [3.469, 4.04, 6.649], [1.688, 10.191, 12.755], [7.447, 10.14, 6.676], [8.121, 6.165, 13.056], [7.058, 4.959, 12.808], [4.762, 1.63, 12.036], [1.956, 7.184, 11.178], [0.471, 5.826, 14.899], [3.98, 4.497, 8.154], [5.157, 0.792, 7.507], [2.095, 5.982, 10.012], [7.329, 10.449, 11.133], [4.491, 1.812, 10.47], [7.414, 4.981, 6.613], [7.734, 9.076, 10.456], [8.721, 8.124, 11.333], [7.707, 6.983, 19.746], [9.492, 2.786, 20.223], [7.61, 1.842, 19.549], [9.534, 8.122, 20.206], [1.045, 10.268, 18.733], [4.166, 7.644, 17.893], [6.34, 0.848, 18.287], [1.096, 8.505, 10.699], [2.449, 7.591, 20.132], [9.53, 9.422, 16.347], [2.427, 9.566, 23.871], [6.422, 5.838, 18.729], [2.425, 2.882, 22.346], [2.588, 3.74, 18.241], [5.924, 8.13, 22.351], [9.671, 9.303, 18.285], [4.175, 6.727, 21.865], [5.873, 2.537, 20.285], [9.427, 9.562, 23.876], [7.675, 9.249, 22.059], [2.424, 1.506, 23.818], [5.912, 7.946, 20.211], [2.432, 2.328, 20.077], [4.177, 0.216, 23.443], [5.318, 1.651, 16.375], [9.714, 4.121, 18.558], [2.426, 6.756, 23.821], [0.676, 9.249, 22.056], [0.678, 6.728, 21.864], [9.133, 0.472, 19.307], [0.675, 3.999, 22.053], [5.925, 2.882, 22.346], [7.676, 0.215, 23.444], [2.423, 4.314, 23.872], [7.674, 6.729, 21.865], [7.204, 6.556, 15.916], [4.174, 1.478, 21.862], [7.676, 5.466, 23.444], [0.678, 1.477, 21.86], [9.426, 2.881, 22.345], [2.572, 4.13, 16.357], [5.927, 4.31, 23.875], [1.899, 9.496, 15.508], [4.175, 5.466, 23.446], [7.677, 1.477, 21.861], [2.953, 0.245, 14.364], [0.676, 5.465, 23.443], [9.426, 6.752, 23.818], [0.541, 1.407, 19.686], [4.176, 4.0, 22.058], [9.258, 5.63, 19.799], [9.426, 8.131, 22.35], [4.025, 10.054, 19.168], [4.179, 9.252, 22.054], [9.426, 1.501, 23.814], [3.148, 6.383, 14.299], [2.427, 8.132, 22.349], [4.286, 1.382, 19.687], [0.676, 0.216, 23.442], [4.53, 10.27, 16.428], [4.274, 6.712, 19.627], [1.085, 5.046, 18.885], [5.925, 9.56, 23.88], [4.048, 1.941, 14.876], [9.426, 4.312, 23.873], [3.809, 4.891, 19.235], [7.021, 4.988, 17.005], [7.829, 3.311, 18.261], [0.615, 6.775, 19.726], [5.927, 1.5, 23.813], [7.676, 4.0, 22.056], [5.923, 6.751, 23.821], [3.371, 7.722, 11.648], [0.638, 2.657, 18.066], [10.418, 10.228, 14.487], [4.439, 9.666, 13.609], [9.346, 7.08, 15.763], [0.732, 3.431, 15.287], [9.127, 5.18, 17.004], [2.556, 9.116, 17.546], [5.683, 3.744, 16.176], [1.163, 6.498, 12.424], [5.757, 9.187, 17.972], [6.19, 0.219, 12.915], [3.969, 2.221, 17.897], [0.503, 7.739, 17.953], [4.746, 7.537, 13.18], [6.895, 1.374, 14.887], [7.84, 8.346, 18.259], [4.053, 4.231, 14.588], [1.257, 1.449, 14.737], [9.148, 2.716, 15.6]]}, "structure_after_r2SCAN": {"cell_angstrom": [10.5, 10.5, 29.0], "elements": "Si Si O O O Si O Si Si O O Si O O Si O O O O O O Si O O Si Si Si Si O O O Si O O O O Si O Si O O O O O Si O O O Si O O Si O Si O O Si O O O Si O Si O O O O O Si O Si O Hf O Hf O O O O O O O O O Hf Hf Hf Hf O O O O O O O Hf Hf Hf O O O O O Hf Hf O O O O Hf O Hf O O O Hf O Hf Hf O Hf O O Hf O O O O Hf Hf Hf O Hf O O O O O Hf O Hf O O O O O Gd O Gd Ho O Ho O O Ho Gd O O Ho O O Gd O O", "tags": "11010011101110000100101101000010011000100000001101111100010111110011101111111111112121212122211211222122222122221212212212121221212111212111122211111111111111111111", "positions_angstrom": [[1.986, 5.973, 13.77], [5.674, 7.466, 9.396], [6.332, 1.3, 5.12], [5.826, 5.597, 13.252], [5.314, 8.679, 8.328], [4.929, 1.329, 5.974], [5.853, 2.618, 10.079], [7.328, 3.36, 10.216], [1.071, 10.054, 11.073], [9.841, 3.925, 6.847], [7.173, 4.628, 11.209], [9.641, 1.665, 11.658], [0.531, 2.49, 11.394], [1.359, 10.039, 5.367], [8.41, 9.022, 7.314], [3.289, 8.158, 5.547], [5.456, 6.79, 6.343], [9.693, 8.387, 13.833], [3.045, 9.826, 7.56], [9.927, 9.384, 6.885], [4.622, 6.358, 9.873], [8.284, 3.799, 7.309], [3.061, 2.598, 10.183], [1.501, 0.586, 9.888], [10.483, 0.13, 6.012], [8.496, 7.867, 12.868], [7.74, 1.018, 5.894], [6.879, 6.454, 7.038], [4.402, 2.863, 6.054], [0.426, 1.409, 6.882], [10.038, 0.097, 11.43], [3.821, 6.833, 6.326], [3.861, 0.31, 5.284], [7.645, 3.723, 13.591], [2.368, 4.373, 13.625], [8.003, 7.577, 6.709], [0.567, 2.962, 7.273], [3.082, 6.84, 7.804], [1.465, 2.214, 10.056], [7.867, 2.301, 6.881], [8.279, 9.181, 8.906], [9.19, 0.723, 5.141], [6.716, 6.516, 8.657], [3.444, 5.372, 5.7], [4.472, 10.071, 8.333], [1.948, 3.514, 6.699], [9.208, 1.591, 13.267], [4.382, 0.285, 9.799], [2.856, 9.693, 5.929], [7.094, 8.589, 13.302], [8.415, 2.349, 10.898], [3.39, 5.806, 9.002], [6.349, 8.168, 10.664], [8.406, 2.541, 14.397], [8.104, 3.951, 8.901], [0.556, 2.949, 8.892], [3.469, 4.04, 6.649], [1.858, 10.298, 12.487], [7.447, 10.14, 6.676], [8.392, 6.229, 12.999], [7.272, 5.083, 12.755], [4.544, 1.492, 12.131], [2.043, 7.262, 11.106], [0.826, 5.944, 14.909], [3.98, 4.497, 8.154], [5.157, 0.792, 7.507], [2.135, 5.992, 10.02], [7.326, 10.479, 11.101], [4.484, 1.767, 10.525], [7.414, 4.981, 6.613], [7.756, 9.095, 10.452], [8.805, 8.2, 11.306], [8.248, 7.097, 19.649], [10.034, 2.901, 20.166], [8.143, 1.953, 19.507], [10.072, 8.27, 20.128], [1.6, 10.457, 18.55], [4.658, 7.847, 17.837], [6.809, 0.99, 18.326], [1.115, 8.518, 10.583], [2.982, 7.706, 20.101], [10.034, 9.592, 16.312], [2.967, 9.681, 23.78], [6.968, 5.937, 18.675], [2.965, 2.997, 22.254], [3.072, 3.884, 18.212], [6.465, 8.246, 22.26], [10.247, 9.442, 18.232], [4.715, 6.843, 21.774], [6.418, 2.704, 20.221], [9.967, 9.677, 23.784], [8.215, 9.365, 21.967], [2.965, 1.621, 23.726], [6.457, 8.073, 20.121], [2.95, 2.488, 20.016], [4.717, 0.332, 23.351], [5.685, 1.746, 16.315], [10.233, 4.278, 18.572], [2.966, 6.872, 23.729], [1.216, 9.364, 21.964], [1.218, 6.844, 21.773], [9.681, 0.598, 19.25], [1.215, 4.115, 21.961], [6.466, 2.998, 22.254], [8.217, 0.33, 23.352], [2.963, 4.43, 23.781], [8.214, 6.845, 21.773], [7.639, 6.553, 15.878], [4.714, 1.594, 21.77], [8.216, 5.581, 23.353], [1.218, 1.593, 21.768], [9.966, 2.997, 22.254], [2.955, 4.267, 16.334], [6.467, 4.426, 23.783], [2.401, 9.94, 15.273], [4.715, 5.581, 23.355], [8.217, 1.593, 21.77], [3.236, 0.65, 13.811], [1.216, 5.58, 23.352], [9.966, 6.868, 23.727], [1.079, 1.538, 19.586], [4.716, 4.115, 21.966], [9.802, 5.782, 19.796], [9.966, 8.247, 22.258], [4.545, 10.213, 19.144], [4.719, 9.367, 21.963], [9.966, 1.617, 23.723], [3.442, 6.596, 14.207], [2.967, 8.248, 22.257], [4.84, 1.529, 19.613], [1.217, 0.332, 23.35], [5.141, 10.333, 16.48], [4.784, 6.874, 19.53], [1.6, 5.173, 18.876], [6.465, 9.675, 23.788], [4.456, 2.047, 14.804], [9.966, 4.428, 23.781], [4.336, 5.062, 19.093], [7.528, 5.007, 16.986], [8.379, 3.405, 18.23], [1.163, 6.933, 19.644], [6.467, 1.615, 23.721], [8.216, 4.115, 21.964], [6.463, 6.866, 23.729], [3.455, 7.881, 11.499], [1.124, 2.806, 17.999], [10.825, 10.351, 14.408], [4.659, 9.749, 13.602], [9.722, 7.237, 15.803], [1.094, 3.616, 15.276], [9.622, 5.323, 17.045], [3.171, 9.43, 17.259], [6.114, 3.818, 16.198], [1.353, 6.617, 12.428], [6.298, 9.332, 18.0], [6.453, 0.292, 13.021], [4.376, 2.311, 17.83], [1.04, 7.887, 17.891], [4.922, 7.705, 12.965], [7.283, 1.475, 14.948], [8.413, 8.42, 18.138], [4.427, 4.43, 14.615], [1.553, 1.74, 14.393], [9.452, 3.059, 15.457]]}, "notes_on_the_results": {"known_limit": "Where our DFT code holds a lanthanide's 4f shell in the core, it uses pslibrary's PAW files with an added f projector. That projector was set by agreement with VASP, so a repeat in VASP isn't wholly independent. "}, "run_times": ["melt and quench of 2 cells with the learned potential PET-MAD, 64 runs (164 atoms): 2,110 to 5,670 s each on 4 vCPUs (AMD EPYC, Intel Xeon).", "r²SCAN relaxation in VASP, 128 runs (164 atoms): 1,532 to 10,243 s each on 16 vCPUs (AMD EPYC, Intel Xeon).", "HSE06 single point in VASP, 4 runs (164 atoms): 1,679 to 2,540 s each on 16 vCPUs (AMD EPYC, Intel Xeon)."]}